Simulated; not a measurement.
{"formula": "K2SO4", "space_group": "Pnma", "property": "relaxed structure and ground state", "method": {"name": "LAK", "program": "VASP 6.6.1", "in_general": "The crystal is relaxed with density functional theory in VASP, a plane-wave PAW code, using LAK, a meta-GGA functional, with spin. DFT starts from a learned potential's guess (PET-MAD or PET-OMat) where that lies near the starting structure, and from the starting structure too where the guess goes far. A few collinear magnetic orders are tried wherever a moment survives, and the relaxation keeps the starting symmetry unless such an order lowers it. All this is at 0 K, for perfectly ordered crystals, without zero-point energy, spin–orbit coupling, a Hubbard U or long-range dispersion forces. VASP gives the energies, forces and stresses, and our own optimiser moves the atoms and the cell, with the stress corrected for the finite cutoff."}, "values": {"volume_Å3_per_atom": 15.0, "density_g_per_cm3": 2.76, "formation_energy_eV_per_atom": -2.083, "band_gap_eV": 6.28, "least_direct_gap_eV": 6.28, "magnetic_order": "none"}, "structure": {"cell": {"a": 7.397, "b": 5.699, "c": 9.96}, "sites": [["K", "4c", 0.0126, 0.25, 0.2028], ["K", "4c", 0.3282, 0.25, 0.9097], ["S", "4c", 0.2661, 0.25, 0.5794], ["O", "4c", 0.2009, 0.25, 0.4381], ["O", "4c", 0.4657, 0.25, 0.5837], ["O", "8d", 0.1955, 0.0374, 0.6478]], "relaxed_in": "LAK", "starting_structure": "a measured one from the Crystallography Open Database", "before_relaxation": {"space_group": "Pnma", "cell": {"a": 7.478, "b": 5.77, "c": 10.071}, "sites": [["K", "4c", 0.0109, 0.25, 0.2045], ["K", "4c", 0.326, 0.25, 0.9106], ["S", "4c", 0.267, 0.25, 0.5801], ["O", "4c", 0.2024, 0.25, 0.4415], ["O", "4c", 0.4632, 0.25, 0.5838], ["O", "8d", 0.1983, 0.0412, 0.6478]]}}, "measured": ["Measured at 296 K: a = 7.478 Å, b = 5.770 Å and c = 10.071 Å (Ojima et al., Acta Crystallographica B, 1995; COD 2101318). The relaxed volume is 3.4% smaller. In the measured cell, the relaxed fractional coordinates put every atom within 0.04 Å of its measured place."], "notes_on_the_results": {"notes": ["Relaxed K₂SO₄: space group Pnma, 28 atoms in the primitive cell, 15.00 Å³ per atom, 2.76 g/cm³", "Neighbours: K1 has 9 O at 2.70 to 3.09 Å. K2 has 10 O at 2.68 to 3.15 Å [1 more O at 3.40 Å]. S has 4 O (3 at 1.48 and 1 at 1.49 Å). O1 has 1 S at 1.49 Å and 5 K at 2.70 to 3.15 Å. O2 has 1 S at 1.48 Å and 4 K (1 at 2.68, 1 at 2.87 and 2 at 3.09 Å). O3 has 1 S at 1.48 Å and 5 K at 2.70 to 3.04 Å. The shortest K–S distance is 3.24 Å and K–K 3.71 Å.", "Formation energy: −2.083 eV per atom, from bcc K (space group Im-3m), orthorhombic S₈ (space group Fddd) and O₂ molecules.", "Magnetism: no moments survive from a start with parallel spins.", "Band gap (LAK): 6.28 eV, direct, at Γ."]}, "run_times": {"this_calculation": ["VASP, LAK single point (28 atoms, 12 k-points, spin-polarised, light settings): 6.9 min on 4 vCPUs (Intel Xeon).", "VASP, LAK single point (28 atoms, 48 k-points): 2.8 min on 16 vCPUs (Intel Xeon).", "The learned potential PET-OMat, finite-difference Hessian to precondition DFT's relaxation (28 atoms): 9 s on 4 vCPUs (Intel Xeon).", "VASP, LAK relaxation (28 atoms, 12 k-points, 4 steps): 9.4 min on 16 vCPUs (AMD EPYC).", "VASP, LAK single point with band energies (28 atoms, 24 k-points, bands at 71 k-points): 11 min on 16 vCPUs (Intel Xeon).", "Together these used 6.7 vCPU-hours."]}}